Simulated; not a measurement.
{"formula": "Rb2Pd3S4", "space_group": "Fddd", "property": "spin–orbit splittings at the band edges", "method": {"name": "r²SCAN with spin–orbit coupling", "program": "dft", "known_error": "In our tests on 11 semiconductors with no atom heavier than tellurium, r²SCAN's split-off energies were typically 5% under the measured ones (in Carrier and Wei, arXiv:cond-mat/0403409), while its gaps are usually too narrow, and its spin splittings have had only one test against measurement (Sakano et al., arXiv:1205.3005)."}, "notes": ["The bands, and so the gap, were made self-consistent with spin–orbit coupling, with no atom moved.", "The crystal has an inversion, which with time reversal keeps every level twofold, so no band's spins are split.", "Coordinates of k are in the reciprocal axes of the conventional cell.", "The remaining notes are on the crystal's structure and ground state.", "The gap in r²SCAN is typically 20 to 30% too narrow, by our tests."], "caution": "Some of these results are doubtful; see the notes after them.", "values": {"r²SCAN_gap_without_the_coupling_eV": 1.47, "r²SCAN_gap_with_the_coupling_eV": 1.46, "valence_top_at": "near k = (0, 0, 0.5)", "conduction_bottom_at": "near k = (0.21, 0.62, 0.04)", "valence_spin_splitting_meV": 0, "valence_spin_splitting_coefficient_α_eV_Å": 0, "conduction_spin_splitting_meV": 0, "conduction_spin_splitting_coefficient_α_eV_Å": 0}, "structure": {"origin_choice": 2, "cell": {"a": 6.156, "b": 10.805, "c": 27.037}, "sites": [["Rb", "16g", 0.125, 0.125, 0.5459], ["Pd", "8a", 0.125, 0.125, 0.125], ["Pd", "16g", 0.125, 0.125, 0.3745], ["S", "32h", 0.1215, 0.2909, 0.0682]], "relaxed_in": "r²SCAN", "starting_structure": "a calculated one from the Materials Project"}, "ground_state": {"method": "r²SCAN", "program": "dft", "energy_above_hull_meV_per_atom": 0, "magnetic_order": "none"}, "notes_on_the_results": {"notes": ["Without the coupling, the valence edge at Γ has three levels within 50 meV. With it, the second pair of levels there lies 16 meV lower than the first, and the third 88 meV lower. The closest fit to one threefold level has a split-off energy of 73 meV. That doesn't count as a value, since without the coupling another level lies only 71 meV beyond them, and may be among those pairs.", "Without the coupling, the conduction edge isn't a threefold level that lies clear of the other bands, so it gets no split-off energy."]}, "run_times": {"this_property": ["r²SCAN+SOC single point with band energies (18 atoms, 30 k-points, with a search for the band edges over many further k-points): 27 s on 16 vCPUs (AMD EPYC)."]}}